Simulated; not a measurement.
{"formula": "NpO2(IO3)", "space_group": "Pna2_1", "property": "electric field gradients and quadrupole couplings", "method": {"name": "r²SCAN", "program": "dft", "known_error": "In our tests on 74 crystals, none a known magnet or with a U, 83 quadrupole couplings lay typically 10% from the measured ones, but small ones can be far off, and in four salts with nearly degenerate d orbitals Fe's Mössbauer splittings were mostly 1.6 to 3 times too large."}, "notes": ["The gradients are for atoms at rest. Vzz is the tensor's principal value of largest size. A coupling is the size of eQVzz/h, for the isotope's tabulated quadrupole moment Q (Stone, IAEA, INDC(NDS)-0833, 2021). A site's number counts its element's sites in the structure's order.", "Spin–orbit coupling is left out, which can move the gradients at and beside Np and I. In our tests it moved some heavy elements' by next to nothing, and Bi's in Bi₂Se₃ by over half.", "The gradients are those of the magnetic state, whose order, uneven filling of the orbitals or slight distortion can give a site a gradient or an asymmetry that the structure's symmetry forbids. Where it makes a site's atoms differ, the largest is given. An NQR line leaves out the hyperfine field of that order, which would split it.", "The remaining notes are on the crystal's structure and ground state.", "A partly filled 5f shell has several states in r²SCAN, and a calculation can end in one that is up to 0.1 eV per atom above the lowest, with another gap and another ranking of the magnetic orders.", "The ground state's moments on neptunium are the spins alone, without the orbital moments that spin–orbit coupling brings. The real moments on neptunium, and their order, may be quite different, or they may vanish.", "r²SCAN puts the filled 5f levels of neptunium too high and the empty ones too low, so the real gap may be much wider than r²SCAN's, as it was by 1.5 to 2 eV in our tests of three dioxides.", "With spin–orbit coupling a gap in r²SCAN is usually too narrow, so it needn't be nearer the real one than the gap without.", "r²SCAN can choose the wrong magnetic order, or give one to a crystal that really has none."], "caution": "The crystal's structure or ground state is in some doubt; see the notes after the results.", "values": {"sites": {"Np": {"Vzz_1e21_V_per_m2": null}, "I": {"Vzz_1e21_V_per_m2": -52.8, "asymmetry": 0.12, "Vzz_axis": "at 57° to its shortest bond (to O)", "isotope": "127I", "quadrupole_coupling_size_MHz": 878, "highest_NQR_line_MHz": 263}, "O1": {"Vzz_1e21_V_per_m2": 3.64, "asymmetry": 0.1, "isotope": "17O", "quadrupole_coupling_size_MHz": 2.26, "highest_NQR_line_MHz": 0.676}, "O2": {"Vzz_1e21_V_per_m2": 2.64, "asymmetry": 0.55, "isotope": "17O", "quadrupole_coupling_size_MHz": 1.63, "highest_NQR_line_MHz": 0.465}, "O3": {"Vzz_1e21_V_per_m2": 14.4, "asymmetry": 0.15, "isotope": "17O", "quadrupole_coupling_size_MHz": 8.92, "highest_NQR_line_MHz": 2.66}, "O4": {"Vzz_1e21_V_per_m2": 14.2, "asymmetry": 0.33, "isotope": "17O", "quadrupole_coupling_size_MHz": 8.81, "highest_NQR_line_MHz": 2.59}, "O5": {"Vzz_1e21_V_per_m2": 14.0, "asymmetry": 0.04, "isotope": "17O", "quadrupole_coupling_size_MHz": 8.66, "highest_NQR_line_MHz": 2.6}}}, "structure": {"cell": {"a": 13.911, "b": 6.029, "c": 5.582}, "sites": [["Np", "4a", 0.0296, 0.249, 0], ["I", "4a", 0.2184, 0.509, 0.491], ["O", "4a", 0.0126, 1.0062, 0.1931], ["O", "4a", 0.0459, 0.49, 0.7896], ["O", "4a", 0.141, 0.7395, 0.4189], ["O", "4a", 0.1739, 0.3133, 0.2701], ["O", "4a", 0.176, 0.1012, 0.83]], "relaxed_in": "r²SCAN", "starting_structure": "a measured one from the Crystallography Open Database"}, "ground_state": {"method": "r²SCAN", "program": "dft", "energy_above_hull_meV_per_atom": 2, "magnetic_order": "ferromagnetic", "kind_of_order_is_decided_in_this_method": false}, "notes_on_the_results": {"notes": ["In 10²¹ V/m², Vzz comes out as +31.9 (asymmetry 0.61) at Np. That isn't given as a value, since the f shell may be partly filled, and this calculation can't be relied on for which of its orbitals are filled.", "Among the atoms of I, Vzz lies along 4 different directions.", "By Löwdin's projections, I's p orbital along the axis of Vzz holds 1.17 electrons, and the two across it 0.83 each on average. These counts move charge from anions to cations, so they compare only between sites with like neighbours, and to about 0.03 electron. In our tests such counts followed large changes of a gradient, but not always those of about 10%.", "The remaining notes are on the crystal's structure and ground state.", "The magnetic order is undecided, since the lowest states are too close to rank with confidence."]}, "run_times": {"this_property": ["r²SCAN single point with electric field gradients (28 atoms, 80 k-points, spin-polarised): 2.9 min on 16 vCPUs (AMD EPYC).", "r²SCAN single point (28 atoms, 80 k-points, spin-polarised): 2.8 min on 16 vCPUs (AMD EPYC).", "Together these used 90 vCPU-minutes."]}}